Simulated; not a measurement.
{"formula": "FeNi4", "space_group": "I4/m", "property": "phonon-limited electrical resistivity", "method": {"name": "Harmonic phonons and their coupling to each spin's electrons by linear response in PBEsol, without spin–orbit coupling, and then the Boltzmann equation with the spins held in the ground state's order, whose result our own script scales to the converged plasma energies", "program": "dft", "known_error": "It leaves out magnons and disorder of the spins, and in our tests it gave 0.24 to 0.79 times the measured resistivities of seven magnets that are ordered at 300 K, and Fe's current a polarisation of 21%, against 77% measured in a film (arXiv:2412.20531)."}, "notes": ["Its metals are perfectly ordered here, and a real alloy of them may not be. The resistivity is the ordered model's. Scattering by disorder is left out, and can far outweigh the phonons', so the disordered alloy's may be many times higher.", "The mesh of phonons stands for a supercell 11 Å wide.", "The current is shared between the spins by Ziman's formula, as if only phonons scattered, and no collision flipped a spin.", "Magnons and disorder of the spins are left out. They add to the resistivity and mix the two spins' currents, the more so the nearer the ordering temperature is, which isn't calculated here.", "A magnet's phonons are interpolated plainly, with no correction from the mesh for the Fermi surface, which can put λ a fifth or more off.", "These numbers are for spins that are held in order, which can itself make directions differ. If the real crystal orders only below 300 K, or not at all, then at 300 K its current isn't polarised, and any disordered moments may scatter more than the phonons do.", "It's in PBEsol since we don't run r²SCAN's linear response on magnets.", "The remaining notes are on the crystal's structure and ground state.", "r²SCAN puts the magnetic metals Cr, Fe and Co too low in energy beside many of their compounds, so one that has been made can seem unstable, most of all where that element is among its competing phases.", "r²SCAN can give a metal moments that are too large, or that the real one lacks, and can choose the wrong order."], "caution": "Some of these results are doubtful; see the notes after them.", "values": {"resistivity_300K_microohm_cm": 2.3, "current_weighted_mean_free_path_300K_nm": 67, "currents_spin_polarisation_towards_the_majority_percent": 96, "carriers_by_spin": {"majority": {"plasma_energy_eV": 5.0, "states_at_fermi_level_per_eV_per_atom": 0.17, "electron_phonon_coupling_lambda": 0.06, "transport_electron_phonon_coupling": 0.058}, "minority": {"plasma_energy_eV": 2.6, "states_at_fermi_level_per_eV_per_atom": 1.6, "electron_phonon_coupling_lambda": 0.68, "transport_electron_phonon_coupling": 0.7}}}, "measured": ["Measured on Ni80Fe20 (fcc solid solution, Fm-3m): resistivity 14.5 μΩ cm (295 K)."], "structure": {"cell": {"a": 5.539, "c": 3.514}, "sites": [["Fe", "2a", 0, 0, 0], ["Ni", "8h", 0.1985, 0.3991, 0]], "relaxed_in": "r²SCAN", "starting_structure": "a calculated one from the Alexandria database"}, "ground_state": {"method": "r²SCAN", "program": "dft", "energy_above_hull_meV_per_atom": 44, "magnetic_order": "ferromagnetic"}, "notes_on_the_results": {"notes": ["The values aren't for the structure given, but for the one to which it relaxes again in PBEsol, where its volume is 2.2% smaller. The moments within its atoms' spheres are 15% below the ground state's, and its net moment is 5.12 μB per formula unit, against the ground state's 5.82.", "Any mean free path isn't scaled to the converged plasma energies, and its convergence wasn't checked. With an eighth of the points on the mesh for the Fermi surface, the resistivity differs by 1%. For any spin that carries much of the current, the full mesh's density of states is within 3% of the converged one. The phonons' own mesh wasn't refined."]}, "run_times": {"this_property": ["PBEsol single point, 2 runs (5 atoms, spin-polarised): 6 s (160 k-points) and 21 s (2,048 k-points) on 4 vCPUs (AMD EPYC).", "PBEsol relaxation (5 atoms, 768 k-points, spin-polarised, 6 steps): 19 s on 4 vCPUs (AMD EPYC).", "PBEsol DFPT electron–phonon coupling with its ground state and Boltzmann resistivity (5 atoms, 648 k-points, 24-point q-mesh, 12,288-point fine k- and q-mesh, spin-polarised): 34 min on 60 vCPUs (Intel Xeon).", "Together these used 34 vCPU-hours."]}}